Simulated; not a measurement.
{"formula": "PbAl(OH)2F3", "space_group": "P-1", "property": "lattice thermal conductivity", "of": {"temperature_K": 300}, "method": {"name": "the phonons' Boltzmann equation with three-phonon, four-phonon and isotope scattering, and wave-like tunnelling between branches, on forces from r²SCAN+rVV10", "program": "The DFT code, phono3py 4.13 and FourPhonon 1.3, with our own scripts for the force constants", "known_error": "In our test of r²SCAN+rVV10 near 300 K on 14 crystals of layers or chains, and none of molecules, it was typically a factor of 1.4 from the measured value, and mostly too high. None of those was a metal or a magnet, or held hydrogen."}, "notes": ["The conductivity is a mean over directions, for the perfect lattice as it is at 0 K, whether or not that survives to this temperature.", "The force constants were fitted to the forces in 142 randomly displaced supercells, with Born charges found by perturbation theory with r²SCAN.", "Across weak bonds the value is the least sure: in three layered crystals, other random supercells moved it by 11 to 24%, and the ratio of the best direction to the worst by up to 37%.", "The strongest bonds set the cubic forces' share, which says little of a loosely held atom.", "The carriers' medians are weighted by the heat that each mode carries, and that of the free path needn't be the product of the other two. These medians follow whichever modes still carry the heat, so more scattering can raise them.", "Branches are counted from the lowest at each wavevector.", "The phonons' mesh has 441 wavevectors, and a listed mode's share of the heat is that of all its equivalent wavevectors together. The modes nearest Γ also stand for the longer waves that the mesh misses, so their shares, and those of the lowest frequencies, depend on the mesh.", "Tunnelling between branches is in the conductivity, and is left out of the shares of the heat and of the medians.", "Hydrogen's zero-point motion is large, and its effect on the force constants is left out. In our test, r²SCAN gave LiH 1.5 times its measured conductivity, and NaH 3 times a pressed pellet's.", "Wavevectors q are in the reciprocal axes of the conventional cell.", "The vibrations are calculated without spin–orbit coupling, which can shift them with such heavy atoms.", "The remaining notes are on the crystal's structure and ground state.", "The gap in r²SCAN+rVV10 is typically 20 to 30% too narrow, by our tests.", "With spin–orbit coupling a gap in r²SCAN+rVV10 is usually too narrow, so it needn't be nearer the real one than the gap without."], "values": {"conductivity_W_per_m_K": 2.7, "conductivity_by_axis_W_per_m_K": {"a": 3.1, "b": 2.3, "c": 2.8}, "principal_conductivities_W_per_m_K": [2.1, 2.9, 3.1], "isotopically_pure_conductivity_W_per_m_K": 2.7, "conductivity_in_100_nm_grains_W_per_m_K": 2.0, "conductivity_by_axis_within_one_100_nm_grain_W_per_m_K": {"a": 2.3, "b": 1.5, "c": 2.1}, "frequency_below_which_heat_is_carried_in_100_nm_grains_cm-1": {"50%": 42, "90%": 254}, "percent_of_heat_by_the_lowest_three_branches_in_100_nm_grains": 69, "lattice_thermal_diffusivity_mm2_per_s": 1.1, "isochoric_heat_capacity_MJ_per_m3_K": 2.55, "heat_carriers": {"median_free_path_nm": 32, "median_speed_km_per_s": 2.1, "median_lifetime_ps": 13, "percent_of_heat_capacity_that_carries_half_the_heat": 0.58}, "frequency_below_which_heat_is_carried_cm-1": {"50%": 35, "90%": 190}, "percent_of_heat_by_frequency_cm-1": {"0 to 50": 74, "50 to 100": 10, "100 to 150": 4, "150 to 200": 3, "200 to 250": 2, "250 to 300": 1, "300 to 350": 1, "350 to 400": 2, "over 400": 4}, "percent_of_heat_by_branch": {"1": 37, "2": 27, "3": 14, "4": 2, "5": 2, "6": 1, "7 to 54": 17}, "modes_that_carry_the_most_heat": [{"branch": 1, "at": "q = (0, 0, 1/7)", "equivalent_wavevectors": 2, "frequency_cm-1": 11, "speed_km_per_s": 2.1, "lifetime_ps": 130, "percent_of_heat": 4.1}, {"branch": 2, "at": "q = (1/9, −1/7, 0)", "equivalent_wavevectors": 2, "frequency_cm-1": 15, "speed_km_per_s": 2.4, "lifetime_ps": 92, "percent_of_heat": 3.9}, {"branch": 1, "at": "q = (0, 1/7, 0)", "equivalent_wavevectors": 2, "frequency_cm-1": 14, "speed_km_per_s": 3.4, "lifetime_ps": 38, "percent_of_heat": 3.3}, {"branch": 1, "at": "q = (0, 1/7, −1/7)", "equivalent_wavevectors": 2, "frequency_cm-1": 14, "speed_km_per_s": 2.8, "lifetime_ps": 50, "percent_of_heat": 2.8}, {"branch": 3, "at": "q = (0, 0, 1/7)", "equivalent_wavevectors": 2, "frequency_cm-1": 34, "speed_km_per_s": 4.3, "lifetime_ps": 18, "percent_of_heat": 2.3}, {"branch": 3, "at": "q = (0, 1/7, −1/7)", "equivalent_wavevectors": 2, "frequency_cm-1": 36, "speed_km_per_s": 3.5, "lifetime_ps": 24, "percent_of_heat": 2.2}, {"branch": 3, "at": "q = (0, 1/7, 0)", "equivalent_wavevectors": 2, "frequency_cm-1": 30, "speed_km_per_s": 3.5, "lifetime_ps": 23, "percent_of_heat": 2.2}, {"branch": 2, "at": "q = (1/9, 0, 0)", "equivalent_wavevectors": 2, "frequency_cm-1": 19, "speed_km_per_s": 2.9, "lifetime_ps": 28, "percent_of_heat": 1.7}], "heat_capacity_weighted_anharmonic_linewidth_percent_of_frequency": 3.6, "cubic_forces_at_classical_thermal_displacements_percent_of_harmonic": 17, "four_phonon_percent_of_heat_carrying_phonons_scattering": 8, "tunnelling_percent_of_conductivity": 11}, "structure": {"cell": {"a": 5.047, "b": 6.154, "c": 6.784, "alpha": 104.53, "beta": 90.45, "gamma": 107.56}, "sites": [["Pb", "2i", 0.2034, 0.3164, 0.1913], ["Al", "2i", 0.1622, 0.1884, 0.6726], ["O", "2i", 0.0975, 0.8573, 0.5501], ["O", "2i", 0.0996, 0.8962, 0.1417], ["H", "2i", 0.2668, 0.8116, 0.5286], ["H", "2i", 0.2735, 0.8576, 0.1434], ["F", "2i", 0.2016, 0.4966, 0.773], ["F", "2i", 0.4233, 0.2002, 0.8625], ["F", "2i", 0.4388, 0.259, 0.5071]], "relaxed_in": "r²SCAN+rVV10", "starting_structure": "a measured one from the Crystallography Open Database"}, "ground_state": {"method": "r²SCAN+rVV10", "program": "dft", "energy_above_hull_meV_per_atom": 0, "magnetic_order": "none"}, "notes_on_the_results": {"notes": ["The direction of the lowest principal value lies 24° from b.", "The conductivity would be 9% higher without four-phonon scattering, and 1% lower in the relaxation-time approximation.", "Our own correction for the longest sound waves, which phono3py's mesh samples poorly, gives 16% of the conductivity.", "The grains' walls are taken to scatter every phonon. The conductivity in grains includes 0.31 W/(m K) of tunnelling, which was calculated again with the walls' scattering added to the modes' widths. The values by axis within one grain include tunnelling.", "Tunnelling isn't calculated again for the mean values without four-phonon scattering and with one isotope of each element, but is held at 0.30 W/(m K).", "By the fitted force constants, the lowest optical mode at Γ is 56 cm⁻¹, moving the atoms mostly along a, with 97% of its kinetic energy on Pb; and the lowest mode of the waves that double the cell, at q = (1/2, 1/2, 0), is 35 cm⁻¹, moving the atoms mostly along c, with 70% of its kinetic energy on Pb and 14% on F. Under 40 cm⁻¹ the fit can be off by tens of cm⁻¹, and can hide a weak instability. A mode can be low because its atoms are heavy, so these shares needn't show which atom is held most loosely.", "A separate calculation of its harmonic spectrum, by frozen waves, found no imaginary mode at its own wavevectors."]}, "run_times": {"this_property": ["Drawing of randomly displaced supercells: 4 s on 4 vCPUs (AMD EPYC).", "r²SCAN+rVV10 single point, 142 runs: from 5 s (72 atoms, 4 k-points) to 17 s (90 atoms, 9 k-points) on 16 vCPUs (AMD EPYC), summing to 21 min.", "r²SCAN+rVV10 single point, 4 runs (54 atoms, 4 k-points): 12 to 14 s each on 4 vCPUs (AMD EPYC), summing to 52 s.", "r²SCAN DFPT permittivity and Born charges with their ground state (18 atoms, 60 k-points, further k-points of its own for the field's response): 13 s on 16 vCPUs (AMD EPYC).", "phono3py and FourPhonon, phonon Boltzmann transport with three-phonon scattering and randomly sampled four-phonon processes, after a fit of force constants to given forces (18 atoms, 441 three-phonon q-points): 20 min on 16 vCPUs (AMD EPYC).", "Together these used 11 vCPU-hours."]}}